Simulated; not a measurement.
{"formula": "NbSb", "space_group": "P2_13", "property": "electric field gradients and quadrupole couplings", "method": {"name": "r²SCAN", "program": "dft", "known_error": "In our tests on 74 crystals, 83 quadrupole couplings of various elements lay typically 10% from the measured ones, and within 25% four times in five, though small ones can be far off."}, "notes": ["The gradients are for atoms at rest. Vzz is the tensor's principal value of largest size. A coupling is the size of eQVzz/h, for the isotope's tabulated quadrupole moment Q (Stone, IAEA, INDC(NDS)-0833, 2021).", "Spin–orbit coupling is left out, which can move the gradients at and beside Sb. In our tests it moved some heavy elements' by next to nothing, and Bi's in Bi₂Se₃ by over half."], "caution": "Some of these results are doubtful; see the notes after them.", "structure": {"cell": {"a": 5.438}, "sites": [["Nb", "4a", 0.1113, 0.1113, 0.1113], ["Sb", "4a", 0.4056, 0.4056, 0.4056]], "relaxed_in": "r²SCAN", "starting_structure": "a calculated one from the Alexandria database"}, "values": {"sites": {"Nb": {"Vzz_1e21_V_per_m2": 1.67, "asymmetry": 0.0, "isotope": "93Nb", "quadrupole_coupling_size_MHz": 12.9, "highest_NQR_line_MHz": 2.15}, "Sb": {"Vzz_1e21_V_per_m2": -8.71, "asymmetry": 0.0, "Vzz_axis": "along ⟨111⟩ (towards a neighbouring Nb)", "isotope": "121Sb", "quadrupole_coupling_size_MHz": 114, "highest_NQR_line_MHz": 34.3}}}, "ground_state": {"method": "r²SCAN", "program": "dft", "energy_above_hull_meV_per_atom": 120, "magnetic_order": "none"}, "notes_on_the_results": {"notes": ["Among the atoms of Sb, Vzz lies along 4 different directions.", "By Löwdin's projections, Sb's p orbital along the axis of Vzz holds 1.15 electrons, and the two across it 1.12 each on average. These counts move charge from anions to cations, so they compare only between sites with like neighbours, and to about 0.03 electron. In our tests an imbalance of under 0.2 electron followed the gradient poorly.", "At Nb, a coarser mesh of k-points may change the gradient by up to a quarter, or by 0.04 × 10²¹ V/m² where it is small.", "The remaining notes are on the crystal's structure and ground state.", "Another structure of this formula, one from Alexandria in space group Cmcm, lies 51 meV per atom below the crystal."]}, "run_times": {"this_property": ["r²SCAN single point with electric field gradients (8 atoms, 2,662 k-points): 8 s on 16 vCPUs (AMD EPYC).", "r²SCAN single point with electric field gradients (8 atoms, 1,372 k-points): 16 s on 4 vCPUs (AMD EPYC).", "r²SCAN single point (8 atoms, 9×9×9 k-mesh): 13 s on 4 vCPUs (AMD EPYC).", "Together these used 4.1 vCPU-minutes."]}}